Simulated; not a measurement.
{"title": "The residual resistivity of amorphous Ru60W15C25", "composition, at.%": {"Ru": 60.0, "W": 15.0, "C": 25.0}, "series": ["The residual resistivity of amorphous Ru–W–C with Ru:W about 4:1", "The residual resistivity of amorphous Ru–W–C with about 25 at.% C"], "method": "The Kubo–Greenwood formula, summed by our own script on the levels and velocities of plane-wave PAW DFT in VASP 6.6.1, in r²SCAN, PBEsol and LDA, all on structures that PBEsol relaxed at 520 eV on 2×2×2 k-points. Each method has one self-consistent run on each cell, on 8 other inequivalent k-points, at 400 eV, with a Gaussian smearing of 0.1 eV and the PBE PAW datasets C, Ru and W. The runs have no spin, and no moments were tried. A periodic cell conducts perfectly by itself, so each one's conductivity, as a mean over directions, was summed with an added scattering rate η of 0.1 to 0.5 eV (a Lorentzian's half width), and fitted to 1/(ρ + aη) + cη. The result is the cells' mean ρ, and the extrapolation is our own. The atoms are at rest, so it leaves out phonons, as well as grain boundaries, surfaces, spin–orbit coupling and localisation beyond the cell.", "structures found by": "Three glasses of 140 atoms in a cube were quenched on the learned potential PET-MAD-XS, which has no spin, with every mass set to 40 u. Each random packing was held at 4200 K for 4 ps, cooled to 1260 K at a fixed volume, in 20 ps, and then further at zero pressure. The learned potential PET-MAD relaxed its atoms, and PBEsol then relaxed those and its volume. That is a far faster quench than any real one, and a deposited film may be less dense, differently ordered, partly crystalline or of several phases.", "our tests": "We haven't tested the size of the glass's cell, or the speed of its quench.", "lab check": "This method missed its lab check on glasses. r²SCAN (or PBEsol, for one with moments) was off by a factor of 1.5 on average, where our limit for passing is 1.35, against the measured resistivities of 14 amorphous alloys of transition metals with Si, Al or N. It was too low for 12 of them, and sevenfold too low for the richest in Si. It also put two of Ti with Si in the wrong order, among three pairs that differ only in composition. All were of two elements, only one had N, and none had Cu, Ru, Rh, Ir, B, C, O or two transition metals.", "results": {"r²SCAN": {"the residual resistivity, in µΩ·cm": 136, "the same from each cell alone, µΩ·cm": [133, 141, 134], "the same from η of 0.2 to 0.6 eV, µΩ·cm": 134, "states at the Fermi level, per eV and atom": 0.68}, "PBEsol": {"the residual resistivity, in µΩ·cm": 132, "the same from each cell alone, µΩ·cm": [129, 136, 130], "the same from η of 0.2 to 0.6 eV, µΩ·cm": 130, "states at the Fermi level, per eV and atom": 0.73}, "LDA": {"the residual resistivity, in µΩ·cm": 130, "the same from each cell alone, µΩ·cm": [128, 135, 128], "the same from η of 0.2 to 0.6 eV, µΩ·cm": 129, "states at the Fermi level, per eV and atom": 0.73}}, "the methods' range, as % of their mean": 5, "each element's rough share of the states at the Fermi level within the atoms' spheres, in r²SCAN, %": {"Ru": 85, "W": 13, "C": 3}, "the relaxed cells, in PBEsol": {"density, g/cm³": 12.5, "shortest and typical distance from an atom of the first element to the nearest of the second, Å": {"W–W": [2.72, 2.82], "W–C": [2.01, 2.11], "W–Ru": [2.42, 2.57], "C–C": [1.44, 2.93], "C–Ru": [1.9, 2.0], "Ru–Ru": [2.4, 2.6]}}, "the first cell": {"vectors, Å": [[11.931, 0.0, 0.0], [0.0, 11.931, 0.0], [0.0, 0.0, 11.931]], "atoms, Å": [["C", 2.84, 11.78, 1.74], ["C", 9.9, 7.19, 3.03], ["C", 11.27, 3.47, 6.72], ["C", 8.53, 5.09, 5.87], ["C", 11.46, 4.7, 11.35], ["C", 3.65, 0.69, 8.68], ["C", 5.61, 10.29, 11.33], ["C", 6.36, 3.31, 5.94], ["C", 8.49, 1.59, 7.37], ["C", 6.08, 2.79, 9.54], ["C", 8.59, 4.2, 9.09], ["C", 6.57, 6.6, 7.6], ["C", 6.04, 6.29, 10.9], ["C", 7.34, 9.16, 1.88], ["C", 8.29, 1.06, 10.65], ["C", 4.3, 1.76, 2.88], ["C", 10.25, 10.07, 5.01], ["C", 1.67, 9.33, 8.86], ["C", 4.92, 4.41, 0.69], ["C", 10.76, 10.87, 10.37], ["C", 2.97, 2.85, 10.85], ["C", 8.73, 4.27, 0.33], ["C", 8.95, 10.29, 8.05], ["C", 1.97, 10.11, 11.8], ["C", 1.61, 10.11, 4.57], ["C", 2.51, 3.08, 5.4], ["C", 0.0, 6.4, 5.34], ["C", 1.27, 8.49, 7.75], ["C", 0.53, 7.25, 1.48], ["C", 0.4, 1.66, 3.61], ["C", 11.83, 10.92, 1.65], ["C", 9.53, 1.84, 10.84], ["C", 6.37, 11.26, 5.4], ["C", 6.11, 9.26, 8.57], ["C", 7.06, 1.0, 2.01], ["Ru", 9.1, 9.12, 6.43], ["Ru", 6.21, 2.29, 3.3], ["Ru", 9.64, 5.63, 1.67], ["Ru", 1.62, 4.24, 3.98], ["Ru", 4.02, 3.72, 2.32], ["Ru", 8.49, 6.13, 4.0], ["Ru", 9.98, 7.05, 9.21], ["Ru", 1.12, 0.09, 0.44], ["Ru", 0.94, 3.15, 11.04], ["Ru", 0.8, 10.67, 10.11], ["Ru", 5.95, 2.52, 0.72], ["Ru", 4.81, 5.84, 8.17], ["Ru", 6.93, 10.77, 7.35], ["Ru", 11.17, 6.83, 11.78], ["Ru", 3.91, 6.59, 10.39], ["Ru", 1.99, 6.69, 4.89], ["Ru", 9.67, 2.32, 8.73], ["Ru", 1.02, 11.53, 3.21], ["Ru", 9.62, 5.01, 10.59], ["Ru", 6.33, 5.02, 2.98], ["Ru", 5.37, 9.35, 1.28], ["Ru", 7.85, 3.71, 7.31], ["Ru", 9.85, 2.35, 5.93], ["Ru", 11.29, 0.96, 10.26], ["Ru", 0.0, 10.28, 6.02], ["Ru", 4.3, 8.53, 8.14], ["Ru", 10.55, 10.17, 3.0], ["Ru", 4.7, 0.29, 4.44], ["Ru", 2.3, 9.0, 6.09], ["Ru", 0.41, 7.92, 9.71], ["Ru", 10.9, 9.87, 8.36], ["Ru", 8.7, 6.67, 7.0], ["Ru", 10.19, 11.07, 0.4], ["Ru", 2.53, 1.73, 3.85], ["Ru", 6.94, 1.22, 8.75], ["Ru", 1.78, 6.9, 11.71], ["Ru", 7.21, 7.15, 1.87], ["Ru", 5.27, 4.33, 10.47], ["Ru", 2.66, 4.04, 9.19], ["Ru", 3.73, 11.15, 11.84], ["Ru", 1.02, 2.54, 1.82], ["Ru", 0.44, 0.24, 7.76], ["Ru", 6.18, 7.32, 4.22], ["Ru", 3.33, 4.8, 6.41], ["Ru", 6.86, 5.07, 0.43], ["Ru", 10.74, 8.04, 4.72], ["Ru", 4.22, 7.21, 6.01], ["Ru", 7.26, 5.78, 9.25], ["Ru", 8.08, 7.18, 11.3], ["Ru", 2.77, 10.82, 8.15], ["Ru", 4.13, 5.43, 4.11], ["Ru", 4.68, 10.02, 5.98], ["Ru", 8.0, 3.62, 4.59], ["Ru", 5.09, 3.3, 7.89], ["Ru", 8.84, 11.22, 9.82], ["Ru", 2.23, 11.75, 5.73], ["Ru", 2.31, 6.67, 8.09], ["Ru", 8.27, 3.45, 2.11], ["Ru", 0.35, 2.76, 8.47], ["Ru", 9.63, 11.87, 7.01], ["Ru", 0.31, 9.13, 0.68], ["Ru", 7.7, 9.75, 11.73], ["Ru", 4.68, 6.56, 1.13], ["Ru", 4.58, 1.62, 10.29], ["Ru", 2.99, 4.63, 11.92], ["Ru", 10.37, 4.74, 7.99], ["Ru", 3.0, 9.06, 10.34], ["Ru", 1.24, 8.65, 3.21], ["Ru", 8.72, 1.38, 3.53], ["Ru", 10.46, 4.93, 5.27], ["Ru", 7.85, 3.11, 10.67], ["Ru", 0.61, 2.23, 5.67], ["Ru", 8.38, 8.63, 3.68], ["Ru", 8.61, 1.24, 0.78], ["Ru", 11.81, 6.21, 3.24], ["Ru", 6.56, 8.27, 6.6], ["Ru", 2.35, 6.28, 2.33], ["Ru", 5.23, 0.14, 1.89], ["Ru", 10.06, 8.97, 10.79], ["Ru", 8.37, 11.0, 4.73], ["Ru", 2.95, 8.73, 1.12], ["Ru", 4.02, 8.0, 3.33], ["Ru", 4.57, 2.66, 5.42], ["Ru", 10.95, 0.91, 2.15], ["W", 10.58, 3.37, 3.25], ["W", 6.51, 0.24, 11.36], ["W", 5.06, 10.95, 9.32], ["W", 7.14, 1.34, 5.79], ["W", 3.3, 1.67, 0.81], ["W", 1.97, 1.06, 9.87], ["W", 3.38, 10.43, 3.26], ["W", 8.04, 8.65, 9.03], ["W", 0.52, 4.84, 1.26], ["W", 0.38, 5.36, 9.54], ["W", 5.72, 8.38, 10.5], ["W", 2.7, 2.14, 7.36], ["W", 8.17, 11.06, 2.15], ["W", 10.88, 0.38, 4.73], ["W", 4.84, 0.5, 6.97], ["W", 11.51, 7.37, 7.2], ["W", 6.09, 9.91, 3.76], ["W", 9.49, 8.42, 1.27], ["W", 10.47, 3.07, 0.45], ["W", 0.87, 4.92, 6.68], ["W", 6.24, 5.38, 5.89]]}, "notes_on_the_results": {"doubts": ["Up to 4 of a cell's light atoms ended within 1.6 Å of another, and so are bonded to each other."]}, "run_times": ["melting and quenching, on the learned potential PET-MAD-XS, 3 runs (140 atoms): 895 to 948 s each on 4 vCPUs (Intel Xeon).", "relaxations with the learned potential PET-MAD, and not DFT, 3 runs (140 atoms): 39 to 75 s each on 4 vCPUs (Intel Xeon).", "PBEsol relaxation, in VASP, 5 runs (140 atoms): 589 to 3,649 s each on 32 vCPUs (AMD EPYC).", "r²SCAN single point with optical matrix elements, in VASP, 3 runs (140 atoms): 1,103 to 1,811 s each on 32 vCPUs (AMD EPYC, Intel Xeon).", "PBEsol single point with optical matrix elements, in VASP, 3 runs (140 atoms): 933 to 1,215 s each on 32 vCPUs (AMD EPYC).", "LDA single point with optical matrix elements, in VASP, 3 runs (140 atoms): 812 to 1,099 s each on 32 vCPUs (AMD EPYC, Intel Xeon)."]}